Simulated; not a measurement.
{"formula": "Nb2CAs", "space_group": "P6_3/mmc", "property": "the elastic constants, and the bulk, shear and Young's moduli", "method": {"name": "small strains, starting from the crystal as relaxed in r²SCAN+D3", "program": "our DFT code", "run_in": "r²SCAN+D3", "as_run": ["Our DFT code strained the relaxed crystal, in r²SCAN+D3."], "in_general": "The cell is strained slightly along each independent direction, its atoms are relaxed, and the elastic constants are read from the stresses, in the ground state's own method and magnetic order. The moduli are Hill's means for a dense polycrystal at 0 K. They say how a perfect crystal gives at first, and nothing of when it yields or breaks. Our DFT code, VASP or ABINIT gives the forces and stresses, and our own scripts fit the constants to them. Outside our DFT code they also relax the atoms, and they correct VASP's stress for its cutoff."}, "notes": ["Our DFT code strained the relaxed crystal, in r²SCAN+D3."], "values": {"bulk_modulus_in_GPa": 223, "shear_modulus_in_GPa": 135, "Young's_modulus_in_GPa": 336}, "structure": {"cell": {"a": 3.326, "c": 11.841}, "sites": [["Nb", "4f", "1/3", "2/3", 0.5946], ["C", "2a", 0, 0, 0], ["As", "2c", "1/3", "2/3", 0.25]], "relaxed_in": "r²SCAN+D3", "starting_structure": "a calculated one from the Materials Project"}, "notes_on_the_results": {"notes": ["Elastic constants in GPa (atoms relaxed under strains of about 2%, x along a and y in the plane of a and b): C₁₁ = 360, C₁₂ = 123, C₁₃ = 167, C₃₃ = 384, C₄₄ = 180.", "A polycrystal, by Hill's mean: bulk modulus 223 GPa, shear modulus 135 GPa, Young's modulus 336 GPa, Poisson's ratio 0.25."]}, "run_times": {"this_calculation": ["Our DFT code, r²SCAN+D3 relaxation in a fixed cell for the elastic constants, 4 runs (8 atoms, 2,400 k-points): from 23 s (3 steps) to 2.0 min (4 steps) on 16 vCPUs, summing to 4.1 min."]}}